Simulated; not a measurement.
{"formula": "Ca2BiGaO6", "space_group": "P2_1/c", "property": "point defect", "of": {"defect": "Cr on Bi's site"}, "method": {"name": "HSE06 supercell at one k-point, with the atoms held where r²SCAN left them after a search in PBEsol, and corrected for its size", "program": "VASP 6.6.1, with our DFT code for the band gap and the permittivities, and pydefect 0.10.1 for the correction", "known_error": "Twelve levels of V to Ni in five semiconductors, none an oxide or halide, lay 0.2 eV too near the valence band on average and up to 0.75."}, "notes": ["Charges from +2 to −3 were calculated, in a supercell of 80 atoms whose images lie 11.0 Å apart. There, at one mean-value k-point, away from Γ, VASP relaxed 26 defect structures with PBEsol, and then, with r²SCAN, the best at each charge that the defect held. A relaxation stops, often at its first step in the second functional, once it is predicted to gain under 4 meV more in the first or 8 meV in the second, and that gain is counted. One that runs out of steps may have up to 50 meV left. The size correction (after Kumagai and Oba) uses a static permittivity of 17 to 24 by axis.", "Only the nearest neighbours are listed, so longer bonds may be left out.", "In such a compound of Bi, HSE06's gap may be too wide as well as too narrow, and the levels' depths err with it.", "The remaining notes are on the crystal's structure and ground state.", "The gap in r²SCAN is typically 20 to 30% too narrow, by our tests."], "caution": "Some of these results are doubtful; see the notes after them.", "values": {"host_band_gap_eV": 2.75, "stable_charges": null, "transition_levels": [{"charges": "+2/0", "above_valence_band_eV": null, "below_conduction_band_eV": null}, {"charges": "0/-1", "above_valence_band_eV": 1.68, "below_conduction_band_eV": 1.07}, {"charges": "-1/-2", "above_valence_band_eV": 2.47, "below_conduction_band_eV": 0.28}]}, "structure": {"cell": {"a": 5.487, "b": 5.65, "c": 9.539, "beta": 124.71}, "sites": [["Ca", "4e", 0.2663, 0.0554, 0.7512], ["Bi", "2a", 0, 0, 0], ["Ga", "2d", 0.5, 0, 0.5], ["O", "4e", 0.1553, 0.0369, 0.2575], ["O", "4e", 0.2585, 0.6955, 0.0529], ["O", "4e", 0.3626, 0.2083, 0.0536]], "relaxed_in": "r²SCAN", "starting_structure": "a calculated one from the Alexandria database"}, "ground_state": {"method": "r²SCAN", "program": "our DFT code", "energy_above_hull_meV_per_atom": 8, "magnetic_order": "none"}, "notes_on_the_results": {"notes": ["VASP then ran HSE06 on five of the defect's structures and on the perfect cell, with the atoms held. Those are the states that were stable in r²SCAN or might become so, with any other spin that lay lowest in PBEsol but that neither of the two could hold, and the hybrid hasn't tested any other charge. The valence-band top is the perfect cell's highest level, moved by r²SCAN's step from its k-point to the true top, and the gap of 2.7 eV is HSE06's by our DFT code. These values leave out spin–orbit coupling, which widens the ground state's gap by 0.02 eV.", "At a charge of +1 it was run only without spin, between two states that have spin. So a lower state there may have been missed, and the level that skips it isn't settled.", "As the Fermi level rises through the gap, the defect's charge seems to go from +2 to 0, then −1, then −2. (+2/0) isn't settled, and came out 1.18 eV above the valence-band top and 1.56 eV below the conduction-band bottom. It takes more than one electron at once (negative U), and there the charge +1 lies 0.11 eV higher. (0/−1) lies 1.68 eV above the valence-band top and 1.07 eV below the conduction-band bottom. (−1/−2) lies 2.47 eV above the valence-band top and 0.28 eV below the conduction-band bottom.", "Counting from the valence-band top, the study from r²SCAN's energies, in the same gap, has (+2/+1) at 1.16 eV; (+1/0) at 1.81 eV; (0/−1) at 2.26 eV.", "At a charge of 0, with one unpaired electron and 82% of the atoms' spin on one Cr, it has 6 O at 1.82 to 1.95 Å, where Bi had 6 O at 2.10 Å. At a charge of +2, with one unpaired electron and 83% of the atoms' spin on two O, it has 6 O at 1.69 to 2.16 Å, where Bi had 6 O at 2.10 Å. At a charge of −1, with two unpaired electrons and 95% of the atoms' spin on one Cr, it has 6 O at 1.92 to 2.00 Å, where Bi had 6 O at 2.10 Å. At a charge of −2, with three unpaired electrons and 98% of the atoms' spin on one Cr, it has 6 O at 2.01 to 2.04 Å, where Bi had 6 O at 2.10 Å.", "At a charge of +2, HSE06 leaves a force of 0.8 eV/Å, net of any in the perfect cell, on an atom, so that state might gain up to some tenths of an eV by relaxing.", "Where Cr has a partly filled d or f shell, its levels are less sure, since its structures and spins come from semilocal functionals, and a hybrid too can misplace such a shell. That near the conduction-band bottom, and at so high a charge, (−1/−2) may not lie in the gap at all, given the error of the correction for the cell's size."]}, "run_times": {"this_property": ["Our DFT code, r²SCAN single point (20 atoms, 36 k-points): 17 s on 4 vCPUs (Intel Xeon).", "Our DFT code, HSE06 single point with band energies (20 atoms, 40 k-points, bands at 3 k-points): 2.1 min on 16 vCPUs (Intel Xeon).", "Our DFT code, r²SCAN single point with band energies (20 atoms, 72 k-points, bands at 4 k-points): 31 s on 4 vCPUs (Intel Xeon).", "Our DFT code, r²SCAN DFPT Γ-point phonons, permittivity and Born charges with their ground state (20 atoms, 75 k-points, further k-points of its own for the field's response): 2.8 min on 16 vCPUs (Intel Xeon).", "pydefect, finite-size charge corrections, 33 runs: 2 to 4 s each on 4 vCPUs, summing to 81 s.", "Its runs, timed or not, include those on the perfect crystal, and the semilocal search for the defect's structures."]}}